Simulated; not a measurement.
{"formula": "KCeSe4", "space_group": "P4/nbm", "property": "a calculation that gave no result", "of": {"calculation": "the dielectric response"}, "method": {"name": "the dielectric response, for the crystal as relaxed in r²SCAN+rVV10", "program": "dft"}, "notes": ["Perturbation theory here doesn't take r²SCAN+rVV10 with spin. So this calculation moves atoms for the vibrations and the Born charges, and takes the electronic permittivity from HSE06, or failing that from PBEsol. It also repeats the whole in PBEsol, for comparison.", "The remaining notes are on the crystal's structure and ground state.", "r²SCAN leaves the 4f electron of trivalent Ce at the Fermi level, which can make an insulator a metal. A partly filled 4f shell has several states in r²SCAN, and a calculation can end in one that is up to 0.1 eV per atom above the lowest.", "Beside the open 4f shell of trivalent Ce, Eu or Yb, the gap in r²SCAN+rVV10 usually opens at the 4f levels, and was 4 to 8 times too narrow in our tests on five oxides.", "r²SCAN+rVV10 can choose the wrong magnetic order, or give one to a crystal that really has none."], "caution": "The crystal's structure or ground state is in some doubt; see the notes after the results.", "structure": {"origin_choice": 2, "cell": {"a": 6.372, "c": 8.245}, "sites": [["K", "2a", 0.25, 0.25, 0], ["Ce", "2b", 0.25, 0.25, 0.5], ["Se", "8m", 0.1169, 0.8831, 0.2827]], "relaxed_in": "r²SCAN+rVV10", "starting_structure": "a calculated one from the Materials Project"}, "ground_state": {"method": "r²SCAN+rVV10", "program": "dft", "energy_above_hull_meV_per_atom": 21, "magnetic_order": "antiferromagnetic", "kind_of_order_is_decided_in_this_method": false}, "notes_on_the_results": {"notes": ["The electrons did not reach self-consistency.", "The remaining notes are on the crystal's structure and ground state.", "The magnetic order is undecided, since the lowest states are too close to rank with confidence.", "The gap depends on the order: in r²SCAN+rVV10 and on the same k-points, another state, with a net moment of 1.0 μB per formula unit, has a gap that is 0.16 eV narrower."]}, "run_times": {"this_calculation": ["r²SCAN+rVV10 single point with Berry-phase polarisation, 2 runs (24 atoms, 4×4×4 k-mesh, spin-polarised): 6.0 to 17 min each on 16 vCPUs (Intel Xeon).", "r²SCAN+rVV10 single point with Berry-phase polarisation, with its SCF unconverged, 4 runs (24 atoms, 4×4×4 k-mesh, spin-polarised): 8.7 to 20 min each on 16 vCPUs, summing to 64 min.", "Together these used 23 vCPU-hours."]}}